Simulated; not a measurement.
{"material": "amorphous Sc₀.₈Ba₀.₂O₁.₄ on InSb", "family": "amorphous insulators on silicon, germanium and other cubic channels", "design": {"channel": "InSb", "host": "Sc", "guest": "Ba", "share": 0.2, "nitrogen": 0}, "what": "one periodic stack of amorphous Sc₀.₈Ba₀.₂O₁.₄ and InSb(001), with two interfaces", "formula": "Ba15In48Sc60O117Sb40", "method": "A stack is periodic, with two abrupt interfaces on InSb(001), and has no native oxide, interlayer, hydrogen or fixed charge. Both of the channel's faces end in In. The insulator has just enough extra anions to take the electrons of the faces' cut bonds. The insulator was melted and quenched between the faces by the learned potential PET-MAD, with every mass set to 25 u, under restraints that keep the channel whole, its back bonds free of anions, the anions apart and the film unpolarised. Then r²SCAN relaxed it for up to about eight steps at one k-point, with the channel's inner planes held, and lined up the two sides by the potentials at their atoms. The insulator's edges are medians over 6 cells of the glass alone, which PET-MAD quenched and r²SCAN relaxed. They are from PBE0 with 1/ε∞ of exact exchange, in one snapshot of PET-MAD's zero-point and 300 K vibrations. The channel's edges are HSE06's at r²SCAN's lattice, with the valence edge raised as spin–orbit coupling raises r²SCAN's. The code is our DFT code, but for the channel's lattice and spin–orbit shift and the glass's ε∞, which are VASP's.", "check_against_measurements": {"summary": "This method failed its check, against internal photoemission from one group on 12 channels and photoemission from seven groups on silicon. Between channels, a change in the insulator's conduction edge over the channel's valence edge was 0.68 eV off (root mean square), where 0.5 was allowed and predicting no change gives 0.70. A change of insulator was 0.69 eV off for electrons, against 0.64, and 0.87 for holes, against 0.92. Without silica, both were about twice as far off as predicting no change. Against internal photoemission, the conduction edges of insulators other than silica lay 0.5 eV too low on silicon, on average, and 0.5 eV too high on germanium. Barriers for holes were 0.7 eV too high on average, and Al₂O₃'s and HfO₂'s on silicon 0.9 to 2.3 eV too high. Nine of the alloy channels weren't compared, SiGe among them. The channel's gap, which the barrier for electrons subtracts, is unchecked, as are the density, the permittivity and the bonds.", "properties": {}}, "caveats": ["The potential feels no long-range field, and it sets where the ions near the interface end up, and so the interface's dipole. Melting eight pairs again in r²SCAN moved their mean barriers by up to 0.7 eV, and the standard errors leave that out.", "A stack has a gap if r²SCAN gives it over 0.3 eV at its one k-point. The others are averaged in, and the mean is unsound if they are the majority.", "By our own rule, a cell is partly crystallised if its cations' strongest Bragg peak is over half a perfect crystal's. Glassy ones have 0.15 to 0.4 of it, and some lie between.", "The hybrid's gaps of these glasses can miss those of real films by about 2 eV either way. Silica's is 9.9 eV against a measured 8.9 (Afanas'ev and Stesmans, 2000)."], "caution": "Some of these results are doubtful; see the notes after them.", "this_stack": {"electron_barrier_ev": 2.793, "hole_barrier_ev": 2.801, "r2scan_gap_at_one_k_point_ev": 0.987}, "mean_of_all_stacks": {"electron_barrier_ev": 3.258, "hole_barrier_ev": 2.333, "percent_with_a_gap": 80.0}, "partly_crystallised": false, "strongest_bragg_peak_of_the_cations": 0.188, "mean_atom_of_the_channel_faces": {"bonds_to_insulator_anions": 2.25, "bonds_to_insulator_cations": 0.312, "bonds_along_the_face": 0.0, "share_with_under_four_bonds": 0.0}, "largest_force_left_ev_angstrom": 0.066, "quench_ps": 14.1, "structure_from_learned_potential": {"lattice_angstrom": [[13.113, 0.0, 0.0], [0.0, 13.113, 0.0], [0.0, 0.0, 35.89]], "sites_fractional": [["In", 0.9986, 0.0686, 0.4629], ["In", 0.2084, 0.2564, 0.4517], ["In", 0.9733, 0.4651, 0.4591], ["In", 0.2762, 0.809, 0.4456], ["In", 0.4876, 0.0033, 0.4568], ["In", 0.7385, 0.285, 0.4734], ["In", 0.5546, 0.4944, 0.4725], ["In", 0.7216, 0.7391, 0.4578], ["Sb", 0.109, 0.3876, 0.4044], ["Sb", 0.3626, 0.1364, 0.413], ["Sb", 0.1076, 0.9074, 0.413], ["Sb", 0.3828, 0.6297, 0.4192], ["Sb", 0.6248, 0.3753, 0.4128], ["Sb", 0.8541, 0.1519, 0.4154], ["Sb", 0.6166, 0.8799, 0.4119], ["Sb", 0.8778, 0.631, 0.416], ["In", 0.9916, 0.2436, 0.3643], ["In", 0.2505, 0.0047, 0.3653], ["In", 0.0028, 0.7561, 0.3671], ["In", 0.2611, 0.515, 0.3667], ["In", 0.4962, 0.2507, 0.3663], ["In", 0.7539, 0.0038, 0.3678], ["In", 0.4959, 0.747, 0.3663], ["In", 0.7546, 0.5045, 0.3673], ["Sb", 0.125, 0.125, 0.3197], ["Sb", 0.375, 0.375, 0.3197], ["Sb", 0.125, 0.625, 0.3197], ["Sb", 0.375, 0.875, 0.3197], ["Sb", 0.625, 0.125, 0.3197], ["Sb", 0.875, 0.375, 0.3197], ["Sb", 0.625, 0.625, 0.3197], ["Sb", 0.875, 0.875, 0.3197], ["In", 0.0, 0.0, 0.274], ["In", 0.25, 0.25, 0.274], ["In", 0.0, 0.5, 0.274], ["In", 0.25, 0.75, 0.274], ["In", 0.5, 0.0, 0.274], ["In", 0.75, 0.25, 0.274], ["In", 0.5, 0.5, 0.274], ["In", 0.75, 0.75, 0.274], ["Sb", 0.125, 0.375, 0.2284], ["Sb", 0.375, 0.125, 0.2284], ["Sb", 0.125, 0.875, 0.2284], ["Sb", 0.375, 0.625, 0.2284], ["Sb", 0.625, 0.375, 0.2284], ["Sb", 0.875, 0.125, 0.2284], ["Sb", 0.625, 0.875, 0.2284], ["Sb", 0.875, 0.625, 0.2284], ["In", 0.0, 0.25, 0.1827], ["In", 0.25, 0.0, 0.1827], ["In", 0.0, 0.75, 0.1827], ["In", 0.25, 0.5, 0.1827], ["In", 0.5, 0.25, 0.1827], ["In", 0.75, 0.0, 0.1827], ["In", 0.5, 0.75, 0.1827], ["In", 0.75, 0.5, 0.1827], ["Sb", 0.125, 0.125, 0.137], ["Sb", 0.375, 0.375, 0.137], ["Sb", 0.125, 0.625, 0.137], ["Sb", 0.375, 0.875, 0.137], ["Sb", 0.625, 0.125, 0.137], ["Sb", 0.875, 0.375, 0.137], ["Sb", 0.625, 0.625, 0.137], ["Sb", 0.875, 0.875, 0.137], ["In", 0.0031, 0.9963, 0.0912], ["In", 0.2623, 0.2406, 0.0915], ["In", 0.0092, 0.4934, 0.0941], ["In", 0.2596, 0.7477, 0.0885], ["In", 0.5042, 0.001, 0.088], ["In", 0.7463, 0.2517, 0.0885], ["In", 0.5069, 0.5018, 0.0864], ["In", 0.7544, 0.7448, 0.0925], ["Sb", 0.1444, 0.3789, 0.0498], ["Sb", 0.3872, 0.1334, 0.0382], ["Sb", 0.123, 0.8674, 0.0471], ["Sb", 0.4032, 0.6436, 0.0364], ["Sb", 0.6432, 0.3862, 0.0358], ["Sb", 0.8774, 0.1221, 0.0445], ["Sb", 0.6565, 0.8818, 0.0432], ["Sb", 0.8732, 0.6045, 0.0509], ["In", 0.015, 0.2548, 0.0081], ["In", 0.2108, 0.0376, 0.0085], ["In", 0.9834, 0.716, 0.9996], ["In", 0.2835, 0.4867, 0.0043], ["In", 0.4948, 0.2853, 0.9905], ["In", 0.8214, 0.9535, 0.9956], ["In", 0.5542, 0.7783, 0.9873], ["In", 0.8193, 0.4749, 0.9869], ["O", 0.521, 0.9501, 0.78], ["O", 0.7543, 0.4971, 0.9298], ["Sc", 0.4636, 0.8951, 0.6704], ["Sc", 0.3276, 0.2391, 0.7682], ["O", 0.3296, 0.0556, 0.8997], ["O", 0.7006, 0.1085, 0.6514], ["O", 0.8145, 0.4717, 0.829], ["O", 0.2212, 0.9573, 0.9568], ["Sc", 0.5253, 0.6586, 0.5346], ["Sc", 0.3743, 0.0137, 0.7609], ["Sc", 0.9957, 0.7471, 0.8857], ["O", 0.5851, 0.2614, 0.9433], ["O", 0.3111, 0.6905, 0.8357], ["Sc", 0.9346, 0.2209, 0.8593], ["Sc", 0.9562, 0.8153, 0.6949], ["O", 0.6238, 0.6662, 0.708], ["Sc", 0.416, 0.8874, 0.8228], ["Sc", 0.315, 0.8523, 0.5263], ["Ba", 0.7172, 0.029, 0.7235], ["Sc", 0.617, 0.6813, 0.8212], ["Sc", 0.9666, 0.3746, 0.6057], ["Sc", 0.475, 0.1414, 0.6227], ["O", 0.8506, 0.8442, 0.5686], ["O", 0.7289, 0.8944, 0.6326], ["O", 0.3918, 0.3067, 0.891], ["O", 0.7607, 0.3175, 0.6861], ["O", 0.7518, 0.7153, 0.8451], ["Sc", 0.9799, 0.5505, 0.547], ["Sc", 0.1231, 0.3348, 0.6993], ["Ba", 0.9571, 0.3958, 0.7841], ["O", 0.1114, 0.1456, 0.9839], ["O", 0.5671, 0.4411, 0.713], ["Sc", 0.4004, 0.7, 0.8793], ["Sc", 0.8022, 0.5445, 0.6097], ["Sc", 0.5384, 0.2838, 0.8909], ["Sc", 0.5503, 0.818, 0.753], ["O", 0.0995, 0.7232, 0.9574], ["O", 0.645, 0.6277, 0.4916], ["O", 0.0593, 0.4972, 0.5946], ["Sc", 0.1748, 0.6126, 0.8321], ["O", 0.3792, 0.9934, 0.7038], ["O", 0.5306, 0.2793, 0.6454], ["Sc", 0.812, 0.9589, 0.5363], ["O", 0.8437, 0.4038, 0.4826], ["O", 0.8973, 0.4805, 0.6474], ["Sc", 0.3697, 0.1482, 0.86], ["Sc", 0.8711, 0.6123, 0.8322], ["O", 0.2346, 0.6276, 0.6281], ["O", 0.2014, 0.5098, 0.9548], ["Sc", 0.1087, 0.3075, 0.5284], ["Sc", 0.0243, 0.6971, 0.7791], ["Ba", 0.0541, 0.1044, 0.7551], ["O", 0.5388, 0.7746, 0.6382], ["O", 0.8261, 0.5444, 0.7164], ["Sc", 0.0923, 0.8732, 0.955], ["Sc", 0.6946, 0.2522, 0.6383], ["Sc", 0.7665, 0.4936, 0.5217], ["O", 0.0383, 0.8966, 0.9049], ["Sc", 0.9644, 0.5721, 0.6872], ["Sc", 0.8317, 0.2176, 0.5658], ["O", 0.3183, 0.8715, 0.7773], ["O", 0.1065, 0.4942, 0.6903], ["O", 0.3946, 0.3654, 0.7861], ["O", 0.4868, 0.9808, 0.6225], ["O", 0.6586, 0.7057, 0.9493], ["O", 0.3935, 0.5681, 0.7629], ["Sc", 0.1917, 0.2329, 0.6277], ["Sc", 0.4834, 0.5928, 0.7183], ["O", 0.0214, 0.573, 0.8098], ["Sc", 0.6095, 0.8943, 0.5971], ["Sc", 0.6167, 0.1315, 0.5419], ["Ba", 0.5469, 0.3983, 0.5733], ["O", 0.2448, 0.3255, 0.5018], ["O", 0.9483, 0.1046, 0.8938], ["O", 0.4673, 0.6186, 0.5899], ["Sc", 0.3654, 0.7169, 0.6175], ["O", 0.1844, 0.6804, 0.779], ["Sc", 0.2898, 0.4598, 0.7736], ["O", 0.9511, 0.981, 0.5087], ["Sc", 0.0496, 0.0197, 0.6639], ["O", 0.8485, 0.2708, 0.6208], ["O", 0.4418, 0.8582, 0.8758], ["O", 0.6847, 0.7881, 0.7783], ["O", 0.3855, 0.5101, 0.6829], ["O", 0.2049, 0.3478, 0.7485], ["O", 0.2452, 0.3559, 0.6541], ["Sc", 0.19, 0.3352, 0.8477], ["Sc", 0.3457, 0.7083, 0.7805], ["Sc", 0.7129, 0.4622, 0.6883], ["Sc", 0.8894, 0.9568, 0.9008], ["O", 0.3926, 0.036, 0.8223], ["Sc", 0.3616, 0.9135, 0.9239], ["O", 0.7803, 0.8226, 0.5028], ["O", 0.5917, 0.8894, 0.7035], ["Sc", 0.8197, 0.0253, 0.632], ["O", 0.8607, 0.7963, 0.9113], ["Sc", 0.7741, 0.717, 0.5455], ["O", 0.1511, 0.1526, 0.6805], ["Ba", 0.583, 0.4025, 0.7911], ["O", 0.9029, 0.6075, 0.9648], ["Ba", 0.1476, 0.1169, 0.9154], ["O", 0.1487, 0.9918, 0.6231], ["Sc", 0.9085, 0.2567, 0.6746], ["O", 0.3728, 0.254, 0.7092], ["O", 0.8545, 0.9531, 0.7763], ["O", 0.2613, 0.2157, 0.8263], ["Sc", 0.2885, 0.9496, 0.6079], ["O", 0.6807, 0.2422, 0.5811], ["O", 0.487, 0.7557, 0.8021], ["O", 0.689, 0.1091, 0.7889], ["O", 0.4112, 0.7343, 0.5186], ["O", 0.8658, 0.6907, 0.78], ["Sc", 0.6795, 0.783, 0.6748], ["Sc", 0.8059, 0.6594, 0.9263], ["O", 0.9093, 0.6083, 0.8862], ["O", 0.0186, 0.6983, 0.723], ["Sc", 0.7597, 0.427, 0.8778], ["O", 0.918, 0.3498, 0.9736], ["O", 0.0403, 0.3224, 0.8459], ["Sc", 0.7463, 0.6602, 0.7459], ["O", 0.0453, 0.2975, 0.6459], ["O", 0.206, 0.7776, 0.4983], ["O", 0.6247, 0.7616, 0.5671], ["Sc", 0.6061, 0.6469, 0.6113], ["O", 0.9166, 0.1673, 0.8084], ["Sc", 0.2999, 0.127, 0.6931], ["O", 0.2216, 0.471, 0.8237], ["O", 0.954, 0.8726, 0.9837], ["Ba", 0.7821, 0.2019, 0.9461], ["O", 0.8917, 0.6557, 0.5853], ["O", 0.3871, 0.395, 0.971], ["Sc", 0.2178, 0.6487, 0.9288], ["O", 0.1796, 0.2363, 0.5729], ["Ba", 0.0237, 0.4632, 0.9198], ["O", 0.4887, 0.884, 0.9524], ["O", 0.528, 0.1693, 0.8546], ["O", 0.6125, 0.4044, 0.8704], ["O", 0.3517, 0.5635, 0.9066], ["O", 0.4641, 0.5208, 0.5184], ["Sc", 0.8665, 0.7821, 0.6194], ["O", 0.6468, 0.5818, 0.7813], ["O", 0.0581, 0.459, 0.51], ["O", 0.2541, 0.1059, 0.7491], ["O", 0.085, 0.6664, 0.554], ["O", 0.8666, 0.6151, 0.5137], ["Sc", 0.4551, 0.3613, 0.6853], ["O", 0.6892, 0.5751, 0.5654], ["O", 0.3101, 0.8086, 0.5815], ["O", 0.526, 0.1003, 0.4992], ["O", 0.9871, 0.702, 0.6507], ["O", 0.272, 0.9894, 0.5546], ["O", 0.7895, 0.9998, 0.9413], ["O", 0.1238, 0.6438, 0.8844], ["Sc", 0.0866, 0.641, 0.6077], ["O", 0.9155, 0.1028, 0.6725], ["O", 0.6642, 0.4973, 0.636], ["Sc", 0.8137, 0.0555, 0.812], ["Ba", 0.0684, 0.0628, 0.5608], ["O", 0.4267, 0.7409, 0.7262], ["O", 0.9703, 0.7705, 0.8317], ["O", 0.8096, 0.79, 0.7043], ["O", 0.859, 0.4518, 0.5668], ["O", 0.6653, 0.9925, 0.5582], ["O", 0.9922, 0.2872, 0.7217], ["Ba", 0.2692, 0.5846, 0.5169], ["O", 0.186, 0.3448, 0.9024], ["O", 0.099, 0.1765, 0.4899], ["O", 0.5469, 0.6581, 0.8723], ["Ba", 0.6411, 0.8555, 0.8994], ["O", 0.7463, 0.6885, 0.6339], ["Ba", 0.2256, 0.8164, 0.7126], ["O", 0.9348, 0.9111, 0.6461], ["Ba", 0.0061, 0.7849, 0.502], ["Sc", 0.5454, 0.0934, 0.8051], ["Sc", 0.2428, 0.5041, 0.6619], ["O", 0.8021, 0.9472, 0.8527], ["O", 0.9766, 0.2728, 0.5589], ["Ba", 0.5557, 0.5374, 0.9294], ["O", 0.0608, 0.9309, 0.7083], ["Ba", 0.3412, 0.1541, 0.5264], ["O", 0.3625, 0.9203, 0.4767], ["O", 0.3308, 0.8376, 0.6522], ["Sc", 0.3111, 0.4164, 0.9207], ["O", 0.4579, 0.1532, 0.7678], ["O", 0.3064, 0.768, 0.9205], ["Sc", 0.821, 0.8247, 0.809], ["O", 0.6494, 0.395, 0.5092], ["O", 0.8227, 0.294, 0.8856], ["O", 0.7556, 0.1745, 0.5155], ["O", 0.4858, 0.1808, 0.5716], ["O", 0.863, 0.0686, 0.5797], ["O", 0.3258, 0.1343, 0.6344]]}, "structure_after_r2scan": {"lattice_angstrom": [[13.113, 0.0, 0.0], [0.0, 13.113, 0.0], [0.0, 0.0, 35.89]], "sites_fractional": [["In", 0.9936, 0.0486, 0.4626], ["In", 0.2018, 0.244, 0.4526], ["In", 0.9627, 0.4522, 0.4597], ["In", 0.2687, 0.7927, 0.4463], ["In", 0.4758, 0.989, 0.457], ["In", 0.7299, 0.2663, 0.4735], ["In", 0.5465, 0.4757, 0.4729], ["In", 0.7134, 0.7213, 0.4582], ["Sb", 0.1058, 0.3811, 0.4059], ["Sb", 0.3579, 0.1284, 0.4132], ["Sb", 0.1057, 0.8974, 0.4124], ["Sb", 0.3808, 0.6223, 0.4182], ["Sb", 0.6209, 0.3647, 0.4124], ["Sb", 0.8526, 0.1421, 0.4156], ["Sb", 0.6137, 0.871, 0.4133], ["Sb", 0.8721, 0.6208, 0.4162], ["In", 0.9885, 0.2399, 0.3648], ["In", 0.2458, 0.9996, 0.3651], ["In", 0.9965, 0.7491, 0.3675], ["In", 0.2564, 0.51, 0.3672], ["In", 0.4907, 0.2452, 0.3662], ["In", 0.7491, 0.9981, 0.3683], ["In", 0.4924, 0.7436, 0.3664], ["In", 0.7486, 0.4977, 0.3673], ["Sb", 0.125, 0.125, 0.3197], ["Sb", 0.375, 0.375, 0.3197], ["Sb", 0.125, 0.625, 0.3197], ["Sb", 0.375, 0.875, 0.3197], ["Sb", 0.625, 0.125, 0.3197], ["Sb", 0.875, 0.375, 0.3197], ["Sb", 0.625, 0.625, 0.3197], ["Sb", 0.875, 0.875, 0.3197], ["In", 0.0, 0.0, 0.274], ["In", 0.25, 0.25, 0.274], ["In", 0.0, 0.5, 0.274], ["In", 0.25, 0.75, 0.274], ["In", 0.5, 0.0, 0.274], ["In", 0.75, 0.25, 0.274], ["In", 0.5, 0.5, 0.274], ["In", 0.75, 0.75, 0.274], ["Sb", 0.125, 0.375, 0.2284], ["Sb", 0.375, 0.125, 0.2284], ["Sb", 0.125, 0.875, 0.2284], ["Sb", 0.375, 0.625, 0.2284], ["Sb", 0.625, 0.375, 0.2284], ["Sb", 0.875, 0.125, 0.2284], ["Sb", 0.625, 0.875, 0.2284], ["Sb", 0.875, 0.625, 0.2284], ["In", 0.0, 0.25, 0.1827], ["In", 0.25, 0.0, 0.1827], ["In", 0.0, 0.75, 0.1827], ["In", 0.25, 0.5, 0.1827], ["In", 0.5, 0.25, 0.1827], ["In", 0.75, 0.0, 0.1827], ["In", 0.5, 0.75, 0.1827], ["In", 0.75, 0.5, 0.1827], ["Sb", 0.125, 0.125, 0.137], ["Sb", 0.375, 0.375, 0.137], ["Sb", 0.125, 0.625, 0.137], ["Sb", 0.375, 0.875, 0.137], ["Sb", 0.625, 0.125, 0.137], ["Sb", 0.875, 0.375, 0.137], ["Sb", 0.625, 0.625, 0.137], ["Sb", 0.875, 0.875, 0.137], ["In", 0.0063, 0.9923, 0.0918], ["In", 0.2631, 0.2385, 0.0912], ["In", 0.0096, 0.493, 0.0935], ["In", 0.2604, 0.7459, 0.0886], ["In", 0.5058, 0.9979, 0.0876], ["In", 0.7495, 0.2471, 0.0882], ["In", 0.5089, 0.4988, 0.0866], ["In", 0.7559, 0.7429, 0.0921], ["Sb", 0.1391, 0.3707, 0.0488], ["Sb", 0.3831, 0.1247, 0.038], ["Sb", 0.1174, 0.8564, 0.0469], ["Sb", 0.4002, 0.6339, 0.0363], ["Sb", 0.6427, 0.3777, 0.0355], ["Sb", 0.8766, 0.1107, 0.0445], ["Sb", 0.6517, 0.872, 0.0418], ["Sb", 0.8647, 0.5938, 0.0505], ["In", 0.0127, 0.2417, 0.0069], ["In", 0.2081, 0.0235, 0.0081], ["In", 0.9733, 0.6979, 0.997], ["In", 0.2838, 0.4729, 0.0043], ["In", 0.4942, 0.2717, 0.9908], ["In", 0.8198, 0.9384, 0.9956], ["In", 0.5521, 0.7564, 0.9868], ["In", 0.8141, 0.4575, 0.9841], ["O", 0.5131, 0.9222, 0.7792], ["O", 0.7514, 0.4741, 0.9268], ["Sc", 0.453, 0.8681, 0.6709], ["Sc", 0.317, 0.2126, 0.7679], ["O", 0.3269, 0.0331, 0.8998], ["O", 0.6876, 0.0828, 0.6493], ["O", 0.8202, 0.4416, 0.8306], ["O", 0.219, 0.9394, 0.9574], ["Sc", 0.5152, 0.6396, 0.5343], ["Sc", 0.3653, 0.9861, 0.7602], ["Sc", 0.9949, 0.7273, 0.8846], ["O", 0.5788, 0.2442, 0.9427], ["O", 0.3054, 0.669, 0.8354], ["Sc", 0.9301, 0.1953, 0.8601], ["Sc", 0.9472, 0.7883, 0.6951], ["O", 0.611, 0.651, 0.7132], ["Sc", 0.4111, 0.8599, 0.8216], ["Sc", 0.3038, 0.8338, 0.5268], ["Ba", 0.7158, 0.9973, 0.7233], ["Sc", 0.6147, 0.6587, 0.8222], ["Sc", 0.9546, 0.3514, 0.6062], ["Sc", 0.4643, 0.115, 0.6237], ["O", 0.842, 0.8225, 0.569], ["O", 0.7197, 0.8688, 0.633], ["O", 0.3858, 0.2879, 0.8902], ["O", 0.7487, 0.2924, 0.6855], ["O", 0.75, 0.6895, 0.8475], ["Sc", 0.9683, 0.5288, 0.5477], ["Sc", 0.1121, 0.3056, 0.6988], ["Ba", 0.9638, 0.3665, 0.7857], ["O", 0.1088, 0.1313, 0.9833], ["O", 0.5565, 0.4209, 0.712], ["Sc", 0.3949, 0.6784, 0.8793], ["Sc", 0.7896, 0.5213, 0.6097], ["Sc", 0.5312, 0.2596, 0.8897], ["Sc", 0.5459, 0.7871, 0.7521], ["O", 0.0964, 0.7033, 0.9582], ["O", 0.635, 0.6104, 0.4911], ["O", 0.0473, 0.475, 0.5951], ["Sc", 0.1706, 0.5886, 0.8321], ["O", 0.3688, 0.9679, 0.7032], ["O", 0.5193, 0.2543, 0.6456], ["Sc", 0.8022, 0.9374, 0.5366], ["O", 0.834, 0.3866, 0.4818], ["O", 0.8832, 0.4549, 0.6473], ["Sc", 0.3653, 0.1205, 0.8585], ["Sc", 0.8675, 0.5849, 0.832], ["O", 0.2216, 0.603, 0.6278], ["O", 0.1996, 0.4905, 0.9554], ["Sc", 0.0973, 0.2868, 0.5287], ["Sc", 0.0194, 0.6737, 0.7793], ["Ba", 0.0434, 0.0764, 0.7552], ["O", 0.53, 0.7485, 0.6393], ["O", 0.8141, 0.522, 0.7157], ["Sc", 0.0913, 0.8537, 0.9551], ["Sc", 0.6828, 0.2274, 0.6378], ["Sc", 0.7561, 0.4723, 0.522], ["O", 0.0374, 0.8751, 0.9049], ["Sc", 0.9529, 0.5463, 0.6872], ["Sc", 0.8213, 0.1954, 0.5655], ["O", 0.3112, 0.8441, 0.7772], ["O", 0.0943, 0.4661, 0.6894], ["O", 0.3836, 0.3405, 0.7843], ["O", 0.4775, 0.9547, 0.6231], ["O", 0.6546, 0.6836, 0.9486], ["O", 0.3874, 0.5417, 0.7619], ["Sc", 0.1798, 0.2055, 0.6277], ["Sc", 0.4705, 0.5687, 0.7165], ["O", 0.0174, 0.5504, 0.8105], ["Sc", 0.6, 0.8723, 0.5977], ["Sc", 0.6068, 0.1103, 0.5424], ["Ba", 0.5349, 0.3751, 0.5737], ["O", 0.2361, 0.3073, 0.5036], ["O", 0.9463, 0.0808, 0.8948], ["O", 0.4551, 0.598, 0.589], ["Sc", 0.3497, 0.6934, 0.6165], ["O", 0.1802, 0.6512, 0.778], ["Sc", 0.2792, 0.4352, 0.7723], ["O", 0.9411, 0.9611, 0.5077], ["Sc", 0.0359, 0.9937, 0.6642], ["O", 0.8372, 0.2465, 0.6205], ["O", 0.4372, 0.8355, 0.8752], ["O", 0.6804, 0.7639, 0.7804], ["O", 0.3713, 0.4838, 0.6823], ["O", 0.1929, 0.3221, 0.7486], ["O", 0.2341, 0.3292, 0.6529], ["Sc", 0.19, 0.3111, 0.849], ["Sc", 0.3392, 0.6825, 0.7798], ["Sc", 0.7037, 0.4371, 0.6876], ["Sc", 0.8867, 0.9341, 0.9016], ["O", 0.386, 0.0084, 0.8215], ["Sc", 0.3592, 0.8919, 0.9234], ["O", 0.7704, 0.8023, 0.5036], ["O", 0.5823, 0.8652, 0.7034], ["Sc", 0.8086, 0.0011, 0.6314], ["O", 0.8591, 0.7758, 0.9109], ["Sc", 0.7648, 0.6959, 0.5459], ["O", 0.1397, 0.1297, 0.681], ["Ba", 0.5691, 0.3812, 0.7904], ["O", 0.8958, 0.5879, 0.9626], ["Ba", 0.1447, 0.0962, 0.9149], ["O", 0.135, 0.9706, 0.6229], ["Sc", 0.8964, 0.2315, 0.6745], ["O", 0.3612, 0.2286, 0.7086], ["O", 0.8518, 0.9284, 0.777], ["O", 0.2566, 0.1903, 0.8263], ["Sc", 0.2755, 0.9284, 0.6087], ["O", 0.6704, 0.2222, 0.5806], ["O", 0.482, 0.727, 0.8008], ["O", 0.6824, 0.0788, 0.788], ["O", 0.4021, 0.718, 0.5187], ["O", 0.8616, 0.6666, 0.781], ["Sc", 0.6688, 0.7574, 0.6756], ["Sc", 0.8016, 0.6387, 0.9225], ["O", 0.9111, 0.5899, 0.8853], ["O", 0.009, 0.671, 0.7232], ["Sc", 0.7529, 0.3964, 0.8766], ["O", 0.9136, 0.3323, 0.9719], ["O", 0.0396, 0.2936, 0.8481], ["Sc", 0.7408, 0.6353, 0.7475], ["O", 0.0331, 0.271, 0.6455], ["O", 0.1962, 0.758, 0.4978], ["O", 0.6152, 0.7396, 0.5677], ["Sc", 0.5941, 0.6243, 0.6109], ["O", 0.9114, 0.1422, 0.8091], ["Sc", 0.2884, 0.1008, 0.6932], ["O", 0.2146, 0.4459, 0.8231], ["O", 0.9498, 0.8562, 0.982], ["Ba", 0.7748, 0.1801, 0.9464], ["O", 0.8807, 0.6327, 0.5858], ["O", 0.3878, 0.3817, 0.9712], ["Sc", 0.2136, 0.6286, 0.9289], ["O", 0.1681, 0.2129, 0.5728], ["Ba", 0.0203, 0.4442, 0.9186], ["O", 0.4871, 0.8616, 0.9517], ["O", 0.5212, 0.1455, 0.8529], ["O", 0.6052, 0.3788, 0.8684], ["O", 0.3461, 0.5438, 0.9062], ["O", 0.4534, 0.5017, 0.5177], ["Sc", 0.8539, 0.7588, 0.6202], ["O", 0.6522, 0.5552, 0.785], ["O", 0.0464, 0.4384, 0.5103], ["O", 0.2443, 0.0791, 0.7491], ["O", 0.0739, 0.6441, 0.554], ["O", 0.8558, 0.5939, 0.5137], ["Sc", 0.4439, 0.3367, 0.6852], ["O", 0.6787, 0.554, 0.565], ["O", 0.2916, 0.7855, 0.5811], ["O", 0.5155, 0.0834, 0.4997], ["O", 0.9742, 0.6765, 0.6512], ["O", 0.2614, 0.969, 0.5554], ["O", 0.7846, 0.9797, 0.9414], ["O", 0.1213, 0.6236, 0.8842], ["Sc", 0.0737, 0.6193, 0.6079], ["O", 0.9022, 0.0773, 0.6725], ["O", 0.6514, 0.4743, 0.6357], ["Sc", 0.8077, 0.0309, 0.8123], ["Ba", 0.0578, 0.0421, 0.5604], ["O", 0.4143, 0.7168, 0.7249], ["O", 0.9702, 0.752, 0.8305], ["O", 0.7997, 0.7673, 0.7045], ["O", 0.8476, 0.4294, 0.5668], ["O", 0.6559, 0.9705, 0.5588], ["O", 0.9813, 0.2607, 0.7215], ["Ba", 0.2572, 0.5668, 0.5184], ["O", 0.1823, 0.3267, 0.9035], ["O", 0.0918, 0.1588, 0.489], ["O", 0.5417, 0.6372, 0.8726], ["Ba", 0.6355, 0.8351, 0.8994], ["O", 0.7345, 0.663, 0.6346], ["Ba", 0.216, 0.7888, 0.7122], ["O", 0.9244, 0.8858, 0.6464], ["Ba", 0.9963, 0.7656, 0.5026], ["Sc", 0.5375, 0.0662, 0.8035], ["Sc", 0.2287, 0.4772, 0.6608], ["O", 0.7988, 0.9237, 0.8532], ["O", 0.9654, 0.2516, 0.5585], ["Ba", 0.5524, 0.5143, 0.9276], ["O", 0.0509, 0.9047, 0.7083], ["Ba", 0.3301, 0.1346, 0.5277], ["O", 0.3518, 0.9054, 0.4772], ["O", 0.3189, 0.8132, 0.6514], ["Sc", 0.3074, 0.3971, 0.9213], ["O", 0.4475, 0.1266, 0.767], ["O", 0.3017, 0.7481, 0.9207], ["Sc", 0.8181, 0.8006, 0.8105], ["O", 0.639, 0.3747, 0.5089], ["O", 0.8121, 0.2623, 0.8849], ["O", 0.7451, 0.1541, 0.5151], ["O", 0.4761, 0.1551, 0.5727], ["O", 0.8529, 0.0458, 0.5792], ["O", 0.3135, 0.1048, 0.6342]]}, "definitions": "The barrier for holes is the channel's valence edge less the insulator's, and that for electrons is the insulator's conduction edge less the channel's. By our own rule, the glass's valence edge passes over one filled level for every 20 anions, which in oxides usually puts it 0.2 to 0.7 eV under the highest, and with nitrogen can put it further. Its conduction edge passes over up to as many empty levels that are spread over fewer than ten atoms.", "notes_on_the_results": {"caveats": ["The channel has next to no gap in this calculation, and any that the real one has would lower the barrier for electrons."]}, "run_times": ["r²SCAN and HSE06 on the channel's crystal in our DFT code (8 atoms): 59 s on 16 vCPUs (AMD EPYC).", "melt, quench and vibrations of the glass with PET-MAD, 6 runs (108 atoms): 1,109 to 1,247 s each on 4 vCPUs (Intel Xeon).", "r²SCAN relaxation of the glass in our DFT code, 6 runs (108 atoms): 198 to 375 s each on 16 vCPUs (AMD EPYC, Intel Xeon).", "levels of the glass in our DFT code, once with HSE06 and twice with dielectric-dependent PBE0, 6 runs (108 atoms): 497 to 1,147 s each on 16 vCPUs (Intel Xeon).", "melt and quench of the insulator on the channel with PET-MAD, 10 runs (280 atoms): 749 to 1,735 s each on 16 vCPUs (AMD EPYC, Intel Xeon).", "r²SCAN relaxation of the stack in our DFT code, 10 runs (280 atoms): 552 to 1,532 s each on 16 vCPUs (AMD EPYC, Intel Xeon)."]}